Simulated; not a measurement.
{"formula": "C20H36Cl2CuN12O8", "space_group": "P-1", "property": "relaxed structure and formation energy", "method": {"name": "r²SCAN+rVV10", "program": "dft", "known_error": "On molecular and organic crystals with hydrogen in our tests, none with a Hubbard U, it put 14 formation energies 0.1 eV per atom below their measured enthalpies, and made volumes 5% too small, on average. Its competing phases and elements may have used any of our builds. Put on one zero, their energies agreed within 0.13 meV per atom in nine of ten, but about one magnetic run in fifty ended in another state."}, "notes": ["The hull is built from a list of measured and predicted phases of these elements, in the same method. Most of those were relaxed by a learned potential and then loosely by DFT, which in a few left the potential's cell as it was.", "In our tests the cohesive energies of 22 transition metals missed by 0.4 eV per atom on average, and a compound carries its elements' errors in proportion.", "The formation energy leaves out zero-point energy, which matters with so much hydrogen, and in our tests those of compounds rich in N–H bonds lay 0.06 to 0.19 eV per atom below their measured enthalpies.", "The cohesive energy is relative to free atoms, and not to free molecules.", "An organic compound can lie far above the hull and still keep, since its bonds change only over high barriers.", "The groups are judged by their atoms' distances, and leave out bonds to metals.", "A label such as C1 counts that element's sites, in the structure's order.", "The formation energy is relative to fcc Cu, graphite, O₂ molecules, N₂ molecules, H₂ molecules and Cl₂ molecules.", "Our list of phases has no other structure of this formula, so none was compared.", "Without a U, the gap in r²SCAN+rVV10 of a compound with moments on an open d shell can be several times too narrow.", "r²SCAN+rVV10 can choose the wrong magnetic order, or give one to a crystal that really has none."], "caution": "Some of these results are doubtful; see the notes after them.", "values": {"formation_energy_eV_per_atom": -0.147, "energy_above_hull_meV_per_atom": 393, "cohesive_energy_eV_per_atom": 4.27, "band_gap_eV": 1.67, "gap_is_direct": false, "least_direct_gap_eV": 2.12, "density_g_per_cm3": 1.67, "volume_Å3_per_atom": 8.89, "magnetic_order": "ferromagnetic", "kind_of_order_is_decided_in_this_method": false, "net_moment_μB_per_formula_unit": 1.0, "covalent_groups_of_non_metals_per_formula_unit": {"C3H10N2": 2, "C7H8N4": 2, "ClO4": 2}, "dimensions_of_bonding": 0, "is_polar": false, "nearest_neighbours_Å": {"N–H": 1.02, "C–H": 1.08, "C–N": 1.33, "N–N": 1.36, "O–Cl": 1.45, "Cu–N": 2.01}, "neighbours": {"Cu": "6 N (2 at 2.01, 2 at 2.05 and 2 at 2.70 Å)", "C1 and C9": "2 H at 1.09 to 1.10 Å (106 to 108° apart), 1 N at 1.48 Å and 1 C at 1.51 Å (N–C–C 112 to 113°)", "C2 and C10": "3 H at 1.09 Å and 1 C at 1.48 to 1.49 Å", "C3": "3 N (1 at 1.33, 1 at 1.34 and 1 at 1.38 Å)", "C4 and C8": "1 N at 1.33 to 1.36 Å and 2 C at 1.37 to 1.49 Å", "C5": "1 H at 1.08 Å and 2 N at 1.33 and 1.35 Å (N–C–N 117°)", "C6": "2 H at 1.09 and 1.10 Å (107° apart) and 2 C at 1.51 Å (C–C–C 113°)", "C7": "1 H at 1.08 Å and 2 C at 1.37 and 1.41 Å (C–C–C 121°)", "O1, O2, O3 and O4": "1 Cl at 1.45 to 1.46 Å", "N1 and N5": "2 H at 1.02 to 1.03 Å (108° apart), 1 C at 1.48 Å and 1 Cu at 2.01 to 2.05 Å (C–N–Cu 118 to 122°)", "N2": "2 C at 1.34 and 1.35 Å (103° apart) and 1 Cu at 2.70 Å", "N3": "2 C at 1.33 Å (117° apart)", "N4": "1 N at 1.36 Å and 2 C at 1.36 and 1.38 Å", "N6": "1 C at 1.33 Å and 1 N at 1.36 Å (C–N–N 102°)", "H1, H2, H5, H6, H7, H8, H10, H11, H12, H14, H15, H16, H17 and H18": "1 C at 1.08 to 1.10 Å", "H3": "1 N at 1.03 Å, facing 1 N at 1.98 Å (N–H···N 163°)", "H4": "1 N at 1.02 Å, facing 1 N at 2.16 Å (N–H···N 154°)", "H9": "1 N at 1.02 Å, facing 1 O at 2.07 Å (N–H···O 169°)", "H13": "1 N at 1.02 Å, facing 1 O at 1.98 Å (N–H···O 157°)", "Cl": "4 O (3 at 1.45 and 1 at 1.46 Å)"}, "shortest_distances_of_other_pairs_Å": {"Cu–C": 3.0}, "lowest_mixture_of_other_formulas": [{"formula": "NH4CH2O2N", "space_group": "Ibam", "share_of_atoms": 0.557, "formation_energy_eV_per_atom": -0.731, "structure_is_from": "the Materials Project"}, {"formula": "C", "share_of_atoms": 0.196}, {"formula": "NH4Cl", "space_group": "P-43m", "share_of_atoms": 0.152, "formation_energy_eV_per_atom": -0.706, "structure_is_from": "the Materials Project"}, {"formula": "NH3", "space_group": "P2_13", "share_of_atoms": 0.051, "formation_energy_eV_per_atom": -0.365, "structure_is_from": "the Materials Project"}, {"formula": "C3H6N6", "space_group": "P2_1/c", "share_of_atoms": 0.032, "formation_energy_eV_per_atom": -0.23}, {"formula": "Cu", "share_of_atoms": 0.013}], "energy_above_that_mixture_meV_per_atom": 393}, "structure": {"cell": {"a": 7.798, "b": 8.112, "c": 12.248, "alpha": 92.48, "beta": 101.83, "gamma": 111.02}, "sites": [["Cu", "1a", 0, 0, 0], ["C", "2i", 0.0952, 0.2159, 0.8028], ["C", "2i", 0.1819, 0.1995, 0.4864], ["C", "2i", 0.1916, 0.3697, 0.2182], ["C", "2i", 0.2135, 0.3245, 0.4005], ["C", "2i", 0.1993, 0.5, 0.0738], ["C", "2i", 0.2603, 0.1576, 0.8073], ["C", "2i", 0.2778, 0.509, 0.4345], ["C", "2i", 0.2964, 0.6265, 0.3565], ["C", "2i", 0.3634, 0.1555, 0.926], ["C", "2i", 0.3669, 0.8225, 0.3824], ["O", "2i", 0.2236, 0.6803, 0.8283], ["O", "2i", 0.2337, 0.7527, 0.6435], ["O", "2i", 0.3855, 0.564, 0.7217], ["O", "2i", 0.4899, 0.128, 0.2097], ["N", "2i", 0.0555, 0.9082, 0.1513], ["N", "2i", 0.1609, 0.3368, 0.1065], ["N", "2i", 0.1734, 0.2556, 0.2939], ["N", "2i", 0.2477, 0.5511, 0.2479], ["N", "2i", 0.2515, 0.0075, 0.9793], ["N", "2i", 0.2518, 0.6353, 0.1547], ["H", "2i", 0.0334, 0.1561, 0.4898], ["H", "2i", 0.0383, 0.2298, 0.7155], ["H", "2i", 0.1205, 0.0243, 0.206], ["H", "2i", 0.1532, 0.8522, 0.1497], ["H", "2i", 0.1441, 0.3477, 0.8502], ["H", "2i", 0.19, 0.5252, -0.0128], ["H", "2i", 0.2099, 0.0819, 0.4635], ["H", "2i", 0.2133, 0.0264, 0.7584], ["H", "2i", 0.2304, 0.8897, 0.9346], ["H", "2i", 0.2679, 0.2645, 0.5697], ["H", "2i", 0.266, 0.876, 0.3383], ["H", "2i", 0.3114, 0.5588, 0.5226], ["H", "2i", 0.3316, 0.0146, 0.0576], ["H", "2i", 0.3604, 0.2524, 0.7678], ["H", "2i", 0.3919, 0.8569, 0.4727], ["H", "2i", 0.3937, 0.2795, 0.9789], ["H", "2i", 0.4983, 0.145, 0.9241], ["H", "2i", 0.4967, 0.8867, 0.3542], ["Cl", "2i", 0.3383, 0.7167, 0.7455]], "relaxed_in": "r²SCAN+rVV10", "before_relaxation": {"source": "a measured one from the Crystallography Open Database", "space_group": "P-1", "cell": {"a": 8.082, "b": 8.273, "c": 12.471, "alpha": 94.46, "beta": 99.01, "gamma": 111.19}, "sites": [["Cu", "1a", 0, 0, 0], ["C", "2i", 0.0949, 0.2056, 0.807], ["C", "2i", 0.1603, 0.2095, 0.4747], ["C", "2i", 0.1747, 0.3761, 0.2143], ["C", "2i", 0.1908, 0.3334, 0.3913], ["C", "2i", 0.1922, 0.5009, 0.0753], ["C", "2i", 0.2505, 0.1469, 0.8059], ["C", "2i", 0.257, 0.5154, 0.426], ["C", "2i", 0.282, 0.6291, 0.3521], ["C", "2i", 0.3517, 0.1501, 0.9185], ["C", "2i", 0.3532, 0.8234, 0.3777], ["O", "2i", 0.2527, 0.6774, 0.836], ["O", "2i", 0.2673, 0.7488, 0.6605], ["O", "2i", 0.4029, 0.5588, 0.7245], ["O", "2i", 0.4786, 0.1434, 0.2055], ["N", "2i", 0.0513, 0.915, 0.146], ["N", "2i", 0.1463, 0.3408, 0.1054], ["N", "2i", 0.1511, 0.2638, 0.2873], ["N", "2i", 0.236, 0.5535, 0.2447], ["N", "2i", 0.2446, 0.0109, 0.9753], ["N", "2i", 0.2472, 0.6371, 0.1544], ["H", "2i", 0.0359, 0.1693, 0.482], ["H", "2i", 0.0456, 0.2135, 0.7324], ["H", "2i", 0.1099, 0.0111, 0.1965], ["H", "2i", 0.1303, 0.8628, 0.1396], ["H", "2i", 0.139, 0.3216, 0.8492], ["H", "2i", 0.186, 0.516, 0.0019], ["H", "2i", 0.1889, 0.1111, 0.4512], ["H", "2i", 0.205, 0.0287, 0.7666], ["H", "2i", 0.2281, 0.9074, 0.9374], ["H", "2i", 0.237, 0.269, 0.5442], ["H", "2i", 0.2679, 0.8659, 0.3397], ["H", "2i", 0.2831, 0.5578, 0.5005], ["H", "2i", 0.3131, 0.0198, 0.0414], ["H", "2i", 0.3341, 0.2225, 0.7661], ["H", "2i", 0.3707, 0.8572, 0.4553], ["H", "2i", 0.3824, 0.2633, 0.9618], ["H", "2i", 0.4638, 0.1356, 0.9122], ["H", "2i", 0.4667, 0.8727, 0.3545], ["Cl", "2i", 0.3613, 0.706, 0.7547]]}}, "measured": ["Measured at 298 K: a = 8.082 Å, b = 8.273 Å, c = 12.471 Å, α = 94.46°, β = 99.01° and γ = 111.19° (Inorganica Chimica Acta, 2011; COD 1509140). The relaxed volume is 7.6% smaller. In the measured cell, the relaxed fractional coordinates put the farthest atom 0.39 Å from its measured place. One Cl atom's 4 nearest O in the measured crystal lie at a mean of 1.42 Å, and in the relaxed one the same atoms lie at a mean of 1.45 Å. Either the calculation or the measurement may be at fault, since published coordinates are often much less sure than the cell."], "notes_on_the_results": {"notes": ["DFT reaches this structure both by itself and after a learned potential has taken the relaxation's first steps. No distortion of lower symmetry was looked for, except any that an order of spins or orbitals brings, so the crystal may be unstable against one.", "Another state ties with parallel spins, which are shown by convention.", "Its volume ends 8% smaller than in the measured structure from which it began. The calculation leaves out thermal and zero-point expansion.", "The strongest bonds, judged by their lengths, form separate CuC₆N₄H₂₀, C₇H₈N₄ and ClO₄ groups, and the shortest contact between those is N–H at 1.98 Å. Between atoms other than H it is Cu–N at 2.70 Å.", "The magnetic order is undecided, since the lowest states are too close to rank with confidence. The spins lie 7.8 Å or more apart and hardly couple, so they would be paramagnetic at all but the lowest temperatures.", "The gap depends on the order: in r²SCAN+rVV10 and on the same k-points, another state, with opposed spins and no net moment, has a gap that is 0.09 eV wider.", "The band gap runs from the top of the valence bands at the zone-boundary point k = (0, 0, 0.5) in the majority spin to the bottom of the conduction bands at the zone-boundary point k = (0.5, 0, −0.5) in the other. The least direct gap within one spin lies at the zone-boundary point k = (0, 0, 0.5). Here k is in the reciprocal axes of the conventional cell."]}, "run_times": {"relaxation_and_ground_state": ["The learned potential PET-MAD, first guess at the structure, which DFT may not use (79 atoms): 82 s on 4 vCPUs (AMD EPYC).", "r²SCAN+rVV10 single point, 17 runs: from 6 s (79 atoms, 12 k-points, light settings) to 40 s (158 atoms, 6 k-points, spin-polarised, light settings) on 16 vCPUs, summing to 7.1 min.", "r²SCAN+rVV10 relaxation, 6 runs (spin-polarised): from 18 s (79 atoms, 12 k-points, 2 steps) to 3.1 min (79 atoms, 72 k-points, 2 steps) on 16 vCPUs, summing to 10 min.", "r²SCAN+rVV10 single point with band energies, 2 runs (79 atoms, 72 k-points, spin-polarised): 63 s (bands at 59 k-points) and 2.7 min (bands at 96 k-points) on 16 vCPUs.", "Together these used 5.7 vCPU-hours."]}}